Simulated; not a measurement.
{"formula": "Ba(OH)2·H2O", "space_group": "Pmc2_1", "property": "electronic permittivity and Born charges", "method": {"name": "HSE06 perturbation theory, with the ions held, on the structure from r²SCAN+rVV10", "program": "dft", "known_error": "In our tests of HSE06 on 19 crystals without moments, the electronic permittivity was typically 2% from the measured one, and at worst 35% too low, but no tested crystal was molecular or hydrogen-bonded."}, "notes": ["The indices and the reflectance, at normal incidence, hold well below the gap and above the vibrations, and the polarisability is by Clausius and Mossotti's relation. A single permittivity is a mean over directions, and the single index and the reflectance follow from the mean electronic permittivity. The principal indices are listed lowest first, and the birefringence is their spread.", "Tensors have x along a and y in the plane of a and b, and a Born tensor is that of the atom at its site's listed position, with a row for each direction of the field. An element's sites are numbered in the structure's order.", "The structure's stability wasn't tested in HSE06.", "The remaining notes are on the crystal's structure and ground state.", "The gap in r²SCAN+rVV10 is typically 20 to 30% too narrow, by our tests."], "values": {"electronic_permittivity": 2.64, "refractive_index": 1.62, "principal_refractive_indices": [1.597, 1.619, 1.657], "birefringence": 0.06, "reflectance_below_the_gap": 0.057, "electronic_polarisability_Å3_per_formula_unit": 7.0, "electronic_permittivity_tensor": [[2.75, 0, 0], [0, 2.62, 0], [0, 0, 2.55]], "born_charges_e": [{"site": "Ba", "mean": 2.55, "tensor": [[2.74, 0, 0], [0, 2.45, 0.14], [0, 0.05, 2.45]]}, {"site": "O1", "mean": -1.42, "tensor": [[-1.6, 0, 0], [0, -1.41, -0.2], [0, -0.15, -1.24]]}, {"site": "O2", "mean": -1.57, "tensor": [[-1.89, 0, 0], [0, -1.21, -0.32], [0, -0.37, -1.61]]}, {"site": "O3", "mean": -1.56, "tensor": [[-1.86, 0, 0], [0, -1.84, 0.14], [0, 0.14, -0.99]]}, {"site": "H1", "mean": 0.32, "tensor": [[0.3, 0, 0], [0, 0.4, -0.04], [0, -0.03, 0.27]]}, {"site": "H2", "mean": 0.31, "tensor": [[0.31, 0, 0], [0, 0.36, -0.02], [0, -0.01, 0.26]]}, {"site": "H3", "mean": 0.68, "tensor": [[1.0, 0.48, 0.36], [0.51, 0.63, 0.2], [0.34, 0.18, 0.43]]}]}, "structure": {"cell": {"a": 3.914, "b": 6.259, "c": 6.77}, "sites": [["Ba", "2a", 0, 0.1503, 0], ["O", "2a", 0, 0.2925, 0.3934], ["O", "2b", 0.5, 0.0613, 0.7176], ["O", "2b", 0.5, 0.4717, 0.0336], ["H", "2b", 0.5, 0.1916, 0.6407], ["H", "2b", 0.5, 0.4843, 0.1759], ["H", "4c", 0.2004, 0.3732, 0.448]], "relaxed_in": "r²SCAN+rVV10", "starting_structure": "a calculated one from the Materials Project"}, "ground_state": {"method": "r²SCAN+rVV10", "program": "dft", "energy_above_hull_meV_per_atom": 0, "magnetic_order": "none"}, "notes_on_the_results": {"notes": ["Light that passes straight through the layers has indices of 1.597 and 1.657, which differ by 0.060."]}, "run_times": {"this_property": ["HSE06 single point (16 atoms, 16 k-points): 10 s on 16 vCPUs (AMD EPYC).", "HSE06 DFPT permittivity and Born charges with their ground state (16 atoms, 16 k-points, further k-points of its own for the field's response): 28 s on 16 vCPUs (AMD EPYC).", "Together these used 10 vCPU-minutes."]}}